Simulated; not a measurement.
{"formula": "Sr2ScPd4Sn3", "space_group": "P-4m2", "property": "Bader charges", "method": {"name": "r²SCAN, with Bader's analysis of the density", "program": "our DFT code", "known_error": "In our tests on over 100 crystals, our DFT code's and VASP's mean charges of an element differed by 0.01 e in the median, and by about 0.3 e at most, in perchlorates, where our DFT code's match a calculation with all the electrons."}, "notes": ["Sites are numbered by element in the order of the structure's list, and are given only where an element's atoms differ by 0.05 e or more.", "A Bader charge is not an oxidation state: in a salt it's usually smaller, and in an alloy it also counts how the atoms share the space.", "Our own script averages the atoms' charges, and gives any maximum of the density on a bond between two like atoms of a non-metal or metalloid to those atoms.", "Electrons between the atoms, as in an electride, count as an atom's unless the density has a maximum there.", "The values leave out spin–orbit coupling."], "values": {"mean_charges_e": {"Sr": 1.4, "Sc": 1.5, "Pd": -1.05, "Sn": -0.03}, "charges_of_unlike_sites_e": {"Pd1": -0.75, "Pd2": -0.75, "Pd3": -1.36, "Sn1": -0.32, "Sn2": 0.12}, "mean_basin_volumes_Å3": {"Sr": 19.7, "Sc": 13.3, "Pd": 25.8, "Sn": 25.3}}, "structure": {"cell": {"a": 4.562, "c": 11.13}, "sites": [["Sr", "2g", 0, 0.5, 0.2621], ["Sc", "1a", 0, 0, 0], ["Pd", "1c", 0.5, 0.5, 0.5], ["Pd", "1d", 0, 0, 0.5], ["Pd", "2g", 0, 0.5, 0.8626], ["Sn", "1b", 0.5, 0.5, 0], ["Sn", "2g", 0, 0.5, 0.624]], "relaxed_in": "r²SCAN", "starting_structure": "a calculated one from the Alexandria database"}, "ground_state": {"method": "r²SCAN", "program": "our DFT code", "energy_above_hull_meV_per_atom": 48, "magnetic_order": "none"}, "run_times": {"this_property": ["Our DFT code, r²SCAN single point with Bader charges (10 atoms, 384 k-points): 43 s on 4 vCPUs (AMD EPYC)."]}}